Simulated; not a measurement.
{"formula": "InN", "space_group": "P6_3mc", "property": "the optical frequencies, with the atoms that move in each", "method": {"name": "lattice dynamics at Γ, starting from the crystal as relaxed in HSE06", "program": "our DFT code", "run_in": "HSE06", "as_run": ["Our DFT code calculated the vibrations at Γ by perturbation theory in HSE06, for the relaxed crystal."], "in_general": "The harmonic frequencies at the zone centre of the primitive cell are calculated in the ground state's own method and magnetic order, for a metal or an insulator. They leave out the longitudinal shift, anharmonicity and the rest of the zone, so they can't show that a crystal is stable. Against 15 or more crystals' measurements, r²SCAN's and HSE06's highest frequency was typically 2 or 3% off, more if soft. Our DFT code gives the force constants, or VASP the forces on displaced atoms, from which our own scripts take them. The scripts impose the crystal's symmetry and the acoustic sum rule, and find the modes."}, "notes": ["Our DFT code calculated the vibrations at Γ by perturbation theory in HSE06, for the relaxed crystal."], "values": {"lowest_optical_vibration_at_Γ_in_cm⁻¹": 91, "highest_vibration_at_Γ_without_the_longitudinal_shift_in_cm⁻¹": 590}, "structure": {"cell": {"a": 3.538, "c": 5.702}, "sites": [["In", "2b", "1/3", "2/3", 0], ["N", "2b", "1/3", "2/3", 0.3796]], "relaxed_in": "HSE06", "starting_structure": "a measured one from the Crystallography Open Database"}, "notes_on_the_results": {"notes": ["Optical vibrations at Γ in cm⁻¹, each with the element that has the largest share of its kinetic energy: 91 (×2, 92% In), 229 (100% In), 446 (89% N), 475 (×2, 89% N), 491 (×2, 92% N), 590 (100% N). In a polar crystal these are the transverse frequencies.", "Each element's frequency in cm⁻¹, if one of its atoms moved in every primitive cell, all in step, with the other atoms held, as a root mean square over sites and directions: In 172 and N 478. That leaves out the forces between an atom and its own copies, the nearest 3.5 Å away, so an atom that moved alone could be far faster. The root mean square of all the frequencies at Γ, with the three acoustic ones as zero, is 359 cm⁻¹."]}, "run_times": {"this_calculation": ["Our DFT code, HSE06 DFPT Γ-point phonons with their ground state (4 atoms, 847 k-points): 2.0 min on 32 vCPUs (AMD EPYC)."]}}